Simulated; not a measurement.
{"formula": "ZnO", "space_group": "P6_3mc", "property": "the electronic and static permittivities, Born charges and optical vibrations at Γ", "method": {"name": "the dielectric response, starting from the crystal as relaxed in r²SCAN+D4", "program": "our DFT code", "run_in": "r²SCAN+D4", "as_run": ["Our DFT code calculated the response to a field by perturbation theory in r²SCAN, and the vibrations at Γ from displacements in r²SCAN+D4, for the relaxed crystal."], "by_quantity": ["birefringence: r²SCAN, of the electrons alone, at long wavelengths; in size", "electronic permittivity: r²SCAN", "refractive index: r²SCAN, of the electrons alone, at long wavelengths"], "in_general": "Perturbation theory gives the electronic permittivity and, except in most magnets, the Born charges. Where it can't take the ground state's functional, another stands in. Harmonic vibrations give the ions' part. Against measurements, r²SCAN's electronic permittivity was typically 5% off (HSE06's 2%), at worst 31% high or 66% low, and the top frequency 3%. Across 120 crystals, r²SCAN's static permittivity was typically 4% off below 20, and 21% above. Our DFT code gives the electrons' response and force constants. A repeat uses VASP. Our own scripts take slopes where runs give only forces or Berry phases, impose symmetry and sum rules, find the modes, and apply Gonze and Lee's formulas.", "caveats": ["In our tests r²SCAN's ε∞ was 7% above measurement in GaAs, but 29% in Cu₂O, whose band edge has d states."]}, "notes": ["Our DFT code calculated the response to a field by perturbation theory in r²SCAN, and the vibrations at Γ from displacements in r²SCAN+D4, for the relaxed crystal."], "caution": "Some of these results are doubtful; see the notes after them.", "structure": {"cell": {"a": 3.227, "c": 5.193}, "sites": [["Zn", "2b", "1/3", "2/3", 0], ["O", "2b", "1/3", "2/3", 0.38]], "relaxed_in": "r²SCAN+D4", "starting_structure": "a measured one from the Crystallography Open Database"}, "values": {"electronic_permittivity": "4.35 (in r²SCAN)", "static_permittivity": 9.0, "refractive_index": "2.087 (in r²SCAN)", "birefringence": "0.014 (in r²SCAN)", "lowest_optical_vibration_at_Γ_in_cm⁻¹": 91, "highest_vibration_at_Γ_without_the_longitudinal_shift_in_cm⁻¹": 550, "highest_vibration_at_Γ_with_the_longitudinal_shift_in_cm⁻¹": 573}, "notes_on_the_results": {"notes": ["Electronic permittivity ε∞, with the ions held: 4.33 in the plane of a and b and 4.39 along c, with a mean of 4.35. Well below the gap and above the vibrations, the mean gives a refractive index of 2.087, and the birefringence is 0.014, with the higher index for a field along c. In r²SCAN, whose gaps are usually too narrow, the least direct gap is only 1.25 eV, so the index and the figures that follow from it may be too large. In our tests r²SCAN's ε∞ was 7% above measurement in GaAs, but 29% in Cu₂O, whose band edge has d states.", "Born charges in e, as means over directions: Zn +2.10, O −2.10. For a shift and a field along c they are +2.13 and −2.13.", "Static permittivity, with the ions free and the cell held: 8.68 in the plane of a and b and 9.53 along c, with a mean of 8.96. Of the 4.61 that the ions add to the mean, 2.90 comes from the vibration at 405 cm⁻¹ (kinetic energy 80% O and 20% Zn) and 1.71 from that at 381 cm⁻¹ (80% O and 20% Zn). The polar vibrations' mean frequency, weighted by what each adds and taken over inverse squares, is 395 cm⁻¹.", "Optical vibrations at Γ, without the longitudinal shift, in cm⁻¹: 91 (×2), 261, 381*, 405* (×2), 437 (×2), 550. Those marked * are infrared-active. The lowest one's kinetic energy is 85% Zn and 15% O, and the highest one's 98% O. With the field that a long polar wave brings, the highest frequency in any direction is 573 cm⁻¹, and that vibration's kinetic energy is 80% O and 20% Zn."], "on_the_method": {"caveats": ["In r²SCAN, whose gaps are usually too narrow, the least direct gap is only 1.25 eV, so the index and the figures that follow from it may be too large."]}}, "run_times": {"this_calculation": ["Our DFT code, r²SCAN+D4 finite-difference Γ-point phonons with their ground state (4 atoms, 600 k-points): 70 s on 4 vCPUs (Intel Xeon).", "Our DFT code, r²SCAN DFPT permittivity and Born charges with their ground state (4 atoms, 600 k-points, 1,152-point k-mesh for the field's response in a reduced basis): 1.8 min on 4 vCPUs (Intel Xeon).", "Together these used 12 vCPU-minutes."]}}